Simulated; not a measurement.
{"material": "amorphous Y₄₄Zr₃₆Ta₂₀ oxide", "family": "amorphous high-κ oxides", "design": {"base": "Y", "second": "Zr", "second_percent": 36, "third": "Ta", "third_percent": 20, "fourth": null, "fourth_percent": 0, "nitrogen": 0}, "nominal_atomic_percent": {"O": 65.28, "Ta": 6.94, "Y": 15.28, "Zr": 12.5}, "method": "One cell of this glass, which learned potentials quenched from the melt and DFT then relaxed. One cell's values scatter about the glass's. Springs kept the hot anions from pairing. So fast a quench leaves more disorder than a real glass has, and the composition may really crystallise or unmix. VASP then calculated the cells in r²SCAN+rVV10 at one k-point, without spin. A cell counts as relaxed if no force is over 0.15 eV/Å. A learned potential proposes how the ions follow a strain or a field, and directions in which it slides are pinned. That can leave one cell's modulus a fifth too high. The moduli are Voigt's averages, an upper bound. Neighbours are counted within 1.32 times the cation's usual distance to its three nearest anions, and their means are over the cations. The mean bond length averages each kind of bond's median. The formation energy is from the elements' crystals and molecules, whose runs had their own cutoff and k-meshes, with no correction. The electrons' responses are plain r²SCAN's. The spectrum is of independent electrons on a finer mesh, with the empty bands raised by HSE06's shift. Tauc's line is fitted where α is 30,000 to 200,000 per cm, and no gap is given where it ends well below the cells' lowest transitions. The index is at 633 nm, from ε∞ in a finite field, with that spectrum's dispersion.", "check_against_measurements": {"summary": "Against measurements on dense films and bulk glasses of oxides and oxynitrides, this method's mean error, and its root-mean-square error in a change, were: density 1% low and 5% (45 cases); Young's modulus 18% low and 21% (29 cases); index 1% high and 3% (34 cases); dielectric constant κ 3% low and 37% (76 cases); Tauc gap 13% low and 23% (31 cases, and 1 with no value). Over amorphous materials of all sorts, they were 1% high and 2% for 50 bond lengths, and 1% high and 13% for 53 coordination numbers. No formation energy or thermal conductivity was compared.", "properties": {"density": {"bar": "met", "least_change_taken_as_resolved": "12%"}, "Young's modulus": {"bar": "missed, with an error in a change of 21% (23% among films), against a bar of 11% and 64% for predicting no change", "least_change_taken_as_resolved": "26%"}, "refractive index": {"bar": "missed, with an error in a change of 4.1% among films, against a bar of 3.5% and 19% for predicting no change", "least_change_taken_as_resolved": "7%"}, "dielectric constant κ": {"bar": "missed, with an error in a change of 37% (45% among films), against a bar of 15% and 90% for predicting no change", "least_change_taken_as_resolved": "57%"}, "Tauc gap": {"bar": "missed, with an error in a change of 23%, against a bar of 9% and 39% for predicting no change", "least_change_taken_as_resolved": "26%"}, "mean bond length": {"bar": "missed, with an error in a change of 2.7% among films, against a bar of 2% and 22% for predicting no change", "least_change_taken_as_resolved": "4%"}, "mean coordination number": {"bar": "missed, with an error in a change of 13% (15% among films), against a bar of 10% and 69% for predicting no change", "least_change_taken_as_resolved": "17%"}}}, "known_limit": "In the comparison with measurements, five of nine films with much La or Zr had a calculated κ of 1.6 to 1.8 times the measured one, though two of LaLuO₃ had a third too little. So a rise in κ that comes from adding either may not be real.", "atoms_in_the_cell": {"O": 64, "Ta": 7, "Y": 15, "Zr": 12}, "density_g_per_cm3": 6.285, "youngs_modulus_gpa": 141.933, "mean_coordination": 6.676, "mean_bond_length_angstrom": 2.196, "formation_energy_ev_per_atom": -3.65, "static_dielectric_constant": 21.814, "refractive_index": 2.123, "tauc_gap_ev": 5.018, "bulk_modulus_gpa": 127.41, "shear_modulus_gpa": 53.994, "electronic_dielectric_constant": 4.358, "hse06_gap_between_levels_at_gamma_ev": 4.68, "failures": [], "structure_from_the_learned_potential": {"cubic_cell_side_angstrom": 10.819, "positions_angstrom": {"O": [[3.566, 7.397, 4.405], [2.87, 1.517, 0.354], [10.006, 3.357, 4.586], [8.408, 1.181, 3.602], [6.662, 1.476, 8.708], [0.932, 1.473, 9.21], [6.659, 10.019, 10.166], [3.309, 4.706, 3.804], [10.005, 4.307, 2.218], [8.525, 6.565, 8.895], [7.618, 4.214, 5.215], [7.079, 9.779, 1.904], [1.546, 0.372, 4.816], [7.706, 3.891, 2.724], [0.417, 9.261, 9.737], [9.137, 6.221, 5.362], [4.291, 0.459, 8.952], [7.559, 4.172, 10.393], [3.619, 8.916, 10.271], [1.822, 6.76, 9.089], [5.096, 2.041, 4.173], [7.174, 7.404, 6.799], [6.347, 9.615, 7.627], [9.547, 0.131, 6.045], [5.676, 5.687, 8.462], [7.58, 1.532, 0.673], [3.805, 10.434, 3.662], [8.769, 8.627, 10.628], [0.739, 5.734, 4.226], [6.882, 0.556, 5.892], [1.797, 6.979, 1.358], [3.85, 7.79, 6.819], [7.472, 6.309, 1.003], [1.788, 4.21, 1.252], [6.395, 8.99, 4.664], [4.015, 0.025, 6.245], [9.731, 10.296, 1.688], [9.129, 9.094, 7.801], [1.399, 10.155, 7.498], [0.161, 1.878, 2.091], [4.921, 3.577, 9.616], [1.798, 10.121, 1.358], [1.985, 3.146, 5.7], [0.679, 8.716, 3.522], [4.951, 5.183, 5.98], [10.605, 6.364, 10.697], [5.23, 7.809, 1.966], [3.003, 4.698, 7.706], [3.71, 5.877, 10.697], [0.768, 7.654, 6.122], [10.257, 5.158, 7.508], [5.899, 7.522, 10.083], [9.759, 2.12, 7.709], [7.67, 3.637, 7.694], [4.828, 0.234, 1.402], [5.206, 4.72, 1.69], [9.762, 3.09, 10.803], [9.087, 8.801, 4.507], [6.306, 6.311, 3.994], [2.668, 2.03, 3.08], [1.223, 4.111, 9.678], [9.372, 6.632, 2.874], [4.794, 2.412, 6.878], [9.124, 0.482, 9.684]], "Ta": [[1.791, 5.699, 10.724], [5.453, 0.525, 7.451], [8.985, 4.833, 3.94], [10.602, 7.376, 4.509], [4.767, 4.163, 7.741], [8.309, 10.368, 0.416], [3.027, 0.448, 2.128]], "Y": [[1.217, 3.683, 3.369], [8.412, 2.201, 5.868], [0.232, 8.535, 0.994], [10.676, 7.393, 8.468], [2.272, 10.517, 9.635], [7.384, 7.747, 2.819], [3.67, 6.349, 2.389], [2.659, 5.709, 5.612], [0.806, 3.442, 7.661], [5.273, 1.659, 10.506], [6.089, 0.178, 3.628], [10.426, 10.738, 3.865], [5.625, 4.159, 3.847], [2.484, 9.277, 5.556], [3.949, 7.246, 8.878]], "Zr": [[8.356, 2.493, 9.323], [5.442, 7.311, 5.513], [9.068, 5.259, 0.605], [5.264, 9.1, 0.542], [10.43, 0.034, 8.025], [7.944, 9.512, 6.076], [8.959, 2.363, 2.033], [1.023, 2.555, 0.191], [3.245, 1.635, 5.095], [5.879, 5.345, 10.763], [8.261, 5.484, 7.158], [7.431, 8.288, 8.961]]}}, "structure_relaxed_by_dft": {"cubic_cell_side_angstrom": 10.763, "positions_angstrom": {"O": [[3.71, 7.261, 4.353], [2.849, 1.552, 0.37], [9.792, 3.478, 4.379], [8.366, 1.145, 3.596], [6.585, 1.428, 8.681], [0.916, 1.464, 9.16], [6.606, 9.933, 10.131], [3.308, 4.576, 3.845], [9.615, 4.437, 2.064], [8.476, 6.441, 8.974], [7.541, 4.213, 5.325], [6.985, 9.779, 1.903], [1.511, 0.442, 4.869], [7.434, 3.659, 2.853], [0.376, 9.223, 9.682], [9.234, 6.108, 5.356], [4.221, 0.47, 8.89], [7.419, 4.07, 10.321], [3.626, 8.865, 10.209], [1.895, 6.751, 8.956], [4.995, 1.988, 4.114], [7.225, 7.348, 6.769], [6.292, 9.522, 7.605], [9.505, 0.123, 6.033], [5.738, 5.692, 8.429], [7.528, 1.518, 0.654], [3.714, 10.301, 3.621], [8.684, 8.54, 10.664], [0.993, 5.843, 4.05], [6.839, 0.543, 5.868], [1.821, 7.038, 1.296], [3.969, 7.792, 6.734], [7.501, 6.164, 1.055], [1.703, 4.289, 1.283], [6.401, 8.903, 4.611], [3.984, 0.031, 6.172], [9.647, 10.213, 1.723], [9.09, 9.019, 7.793], [1.399, 10.049, 7.459], [0.102, 1.988, 2.047], [4.869, 3.572, 9.58], [1.713, 10.122, 1.318], [1.884, 3.204, 5.7], [0.805, 8.747, 3.664], [5.022, 5.193, 5.924], [10.639, 6.41, 10.544], [5.236, 7.655, 1.991], [3.114, 4.695, 7.66], [3.718, 5.864, 10.641], [0.862, 7.492, 6.151], [10.164, 5.07, 7.569], [5.901, 7.452, 10.114], [9.668, 2.117, 7.639], [7.486, 3.606, 7.689], [4.77, 0.233, 1.413], [5.126, 4.675, 1.744], [9.726, 3.14, 10.621], [9.089, 8.767, 4.521], [6.779, 6.154, 3.964], [2.563, 2.029, 3.09], [1.323, 4.098, 9.616], [9.433, 6.743, 2.913], [4.762, 2.398, 6.802], [9.066, 0.451, 9.631]], "Ta": [[1.798, 5.729, 10.617], [5.41, 0.492, 7.402], [8.612, 4.973, 3.788], [10.621, 7.307, 4.487], [4.875, 4.126, 7.724], [8.248, 10.345, 0.428], [2.961, 0.461, 2.135]], "Y": [[1.102, 3.715, 3.382], [8.381, 2.213, 5.748], [0.177, 8.477, 0.978], [10.691, 7.375, 8.356], [2.247, 10.446, 9.61], [7.46, 7.79, 2.728], [3.551, 6.236, 2.387], [2.685, 5.663, 5.632], [0.785, 3.384, 7.654], [5.207, 1.645, 10.477], [6.023, 0.158, 3.636], [10.361, 10.684, 3.879], [5.508, 4.083, 3.9], [2.477, 9.229, 5.491], [4.007, 7.218, 8.79]], "Zr": [[8.273, 2.446, 9.239], [5.487, 7.225, 5.444], [9.006, 5.248, 0.211], [5.222, 9.019, 0.605], [10.382, 0.024, 7.991], [7.923, 9.449, 6.057], [8.831, 2.428, 2.046], [1.023, 2.589, 0.202], [3.167, 1.681, 5.101], [5.821, 5.315, 0.023], [8.206, 5.419, 7.098], [7.409, 8.206, 8.952]]}}, "run_times": ["melt and quench on the learned potential PET-MAD-S 1.6 (with VASP's single points, to correct its pressure), 6 runs (98 to 101 atoms): 6,277 to 9,563 s each on 4 vCPUs (AMD EPYC).", "r²SCAN+rVV10 relaxation in VASP, 6 runs (98 to 101 atoms): 315 to 817 s each on 16 vCPUs (AMD EPYC, Intel Xeon).", "r²SCAN response to a field in VASP, 4 runs (98 to 101 atoms): 1,273 to 3,296 s each on 16 vCPUs (AMD EPYC, Intel Xeon).", "r²SCAN+rVV10 force constants in VASP, 4 runs (98 to 101 atoms): 484 to 949 s each on 16 vCPUs (AMD EPYC).", "r²SCAN+rVV10 elastic constants in VASP, 6 runs (98 to 101 atoms): 703 to 3,367 s each on 16 vCPUs (AMD EPYC, Intel Xeon).", "HSE06 levels in VASP, 4 runs (98 to 101 atoms): 220 to 342 s each on 16 vCPUs (AMD EPYC, Intel Xeon).", "r²SCAN optical spectrum in VASP, 4 runs (98 to 101 atoms): 616 to 1,073 s each on 16 vCPUs (AMD EPYC, Intel Xeon)."]}